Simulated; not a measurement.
{"series": "Fluorite oxides with 1 La on cation sites, 1 Gd on cation sites and 1 anion vacancy, in a cell of 32 formula units, stress-free", "what_changes": "the host", "about": "These values are gathered from the members' own records, and the series may have further members that aren't given here. A pair of members is compared in the methods that have both. The methods disagree on it if two put it in opposite orders, each by more than any stated margin, and it's otherwise too close to tell if one is within that margin. Signs are counted likewise. A percentage is null where the mean size is within the margin. Agreement between methods doesn't show that they're right.", "quantities": [{"quantity": "the monoclinic (P2₁/c) phase's energy over the polar phase's, in meV per formula unit"}, {"quantity": "the tetragonal (P4₂/nmc) phase's energy over the polar phase's, in meV per formula unit"}, {"quantity": "the polar phase's gap, in eV", "methods_and_checks": ["DFT, from structures that the learned potential PET-MAD proposed. Each semilocal functional has its own relaxations, and any other method is a single point on those of r²SCAN+rVV10. The gap counts a defect's level. The nearest checks against measurements follow. The HSE06 gap, against a film of Hf0.5Zr0.5O2: 6% too high on 1 value (mark 10%). This met our marks."], "members": [{"member": "Hf0.5Zr0.5O2", "r²SCAN+rVV10": 3.87, "r²SCAN": 3.9, "PBEsol": 3.4, "LDA": 3.39, "HSE06": 4.93}, {"member": "HfO2", "r²SCAN+rVV10": 3.95, "r²SCAN": 3.99, "PBEsol": 3.48, "LDA": 3.45, "HSE06": 5.02}, {"member": "ZrO2", "r²SCAN+rVV10": 3.8, "r²SCAN": 3.83, "PBEsol": 3.36, "LDA": 3.34, "HSE06": 4.86}], "agreement": {"margin": 0.03, "all methods": {"on_each_member's_sign": {"agree": 3, "disagree": 0}, "on_each_pair's_order": {"agree": 3, "disagree": 0}}, "r²SCAN against r²SCAN+rVV10": {"on_each_member's_sign": {"agree": 3, "disagree": 0}, "on_each_pair's_order": {"agree": 3, "disagree": 0}, "mean_difference": 0.0333, "mean_absolute_difference_as_percent_of_the_mean_size": 0.9, "mean_absolute_difference_in_changes_between_members_as_percent_of_their_mean_size": 6.7}, "PBEsol against r²SCAN+rVV10": {"on_each_member's_sign": {"agree": 3, "disagree": 0}, "on_each_pair's_order": {"agree": 3, "disagree": 0}, "mean_difference": -0.46, "mean_absolute_difference_as_percent_of_the_mean_size": 11.9, "mean_absolute_difference_in_changes_between_members_as_percent_of_their_mean_size": 20.0}, "LDA against r²SCAN+rVV10": {"on_each_member's_sign": {"agree": 3, "disagree": 0}, "on_each_pair's_order": {"agree": 3, "disagree": 0}, "mean_difference": -0.48, "mean_absolute_difference_as_percent_of_the_mean_size": 12.4, "mean_absolute_difference_in_changes_between_members_as_percent_of_their_mean_size": 26.7}, "HSE06 against r²SCAN+rVV10": {"on_each_member's_sign": {"agree": 3, "disagree": 0}, "on_each_pair's_order": {"agree": 3, "disagree": 0}, "mean_difference": 1.06, "mean_absolute_difference_as_percent_of_the_mean_size": 27.5, "mean_absolute_difference_in_changes_between_members_as_percent_of_their_mean_size": 6.7}}}, {"quantity": "the barrier to uniform reversal by the tetragonal structure, in meV per formula unit"}, {"quantity": "the barrier to uniform reversal across the cation planes, in meV per formula unit"}, {"quantity": "the barrier on the lowest free path found, in meV per formula unit"}, {"quantity": "the polarisation that reverses by the tetragonal structure, in μC/cm²", "methods_and_checks": ["DFT, from structures that the learned potential PET-MAD proposed. Each semilocal functional has its own relaxations, and any other method is a single point on those of r²SCAN+rVV10. The nearest checks against measurements follow, for r²SCAN+rVV10. The polarisation by the tetragonal route, against spontaneous ones inferred from Y-doped HfO2 films: 12% off on 3 values (mark 20%). This met our marks. That polarisation, against √3 times the remanent one of (111) HfO2 films with Ce, Y or Zr: 2.1 times as large on 5 values (mark 20%); the changes are 46% off; 2 of 2 go the right way. This missed our marks. A remanent value counts only the part of a film that is polar and switches."], "members": [{"member": "Hf0.5Zr0.5O2", "r²SCAN+rVV10": 48.0, "r²SCAN": 46.2, "PBEsol": 48.4, "LDA": 50.1}, {"member": "HfO2", "r²SCAN+rVV10": 48.8, "r²SCAN": 46.9, "PBEsol": 48.9, "LDA": 51.1}, {"member": "ZrO2", "r²SCAN+rVV10": 47.3, "r²SCAN": 45.4, "PBEsol": 47.9, "LDA": 49.2}], "agreement": {"margin": 0.3, "all methods": {"on_each_member's_sign": {"agree": 3, "disagree": 0}, "on_each_pair's_order": {"agree": 3, "disagree": 0}}, "r²SCAN against r²SCAN+rVV10": {"on_each_member's_sign": {"agree": 3, "disagree": 0}, "on_each_pair's_order": {"agree": 3, "disagree": 0}, "mean_difference": -1.87, "mean_absolute_difference_as_percent_of_the_mean_size": 3.9, "mean_absolute_difference_in_changes_between_members_as_percent_of_their_mean_size": 6.7}, "PBEsol against r²SCAN+rVV10": {"on_each_member's_sign": {"agree": 3, "disagree": 0}, "on_each_pair's_order": {"agree": 3, "disagree": 0}, "mean_difference": 0.367, "mean_absolute_difference_as_percent_of_the_mean_size": 0.8, "mean_absolute_difference_in_changes_between_members_as_percent_of_their_mean_size": 33.3}, "LDA against r²SCAN+rVV10": {"on_each_member's_sign": {"agree": 3, "disagree": 0}, "on_each_pair's_order": {"agree": 3, "disagree": 0}, "mean_difference": 2.1, "mean_absolute_difference_as_percent_of_the_mean_size": 4.4, "mean_absolute_difference_in_changes_between_members_as_percent_of_their_mean_size": 26.7}}}, {"quantity": "the polarisation that reverses across the cation planes, in μC/cm²", "methods_and_checks": ["DFT, from structures that the learned potential PET-MAD proposed. Each semilocal functional has its own relaxations, and any other method is a single point on those of r²SCAN+rVV10. The nearest checks against measurements follow, for r²SCAN+rVV10. The polarisation by the tetragonal route, against spontaneous ones inferred from Y-doped HfO2 films: 12% off on 3 values (mark 20%). This met our marks. That polarisation, against √3 times the remanent one of (111) HfO2 films with Ce, Y or Zr: 2.1 times as large on 5 values (mark 20%); the changes are 46% off; 2 of 2 go the right way. This missed our marks. A remanent value counts only the part of a film that is polar and switches."], "members": [{"member": "Hf0.5Zr0.5O2", "r²SCAN+rVV10": 65.5, "r²SCAN": 67.0, "PBEsol": 65.8, "LDA": 65.6}, {"member": "HfO2", "r²SCAN+rVV10": 66.1, "r²SCAN": 67.6, "PBEsol": 66.3, "LDA": 66.0}, {"member": "ZrO2", "r²SCAN+rVV10": 65.0, "r²SCAN": 66.6, "PBEsol": 65.4, "LDA": 65.3}], "agreement": {"margin": 0.3, "all methods": {"on_each_member's_sign": {"agree": 3, "disagree": 0}, "on_each_pair's_order": {"agree": 2, "disagree": 0, "too_close_to_tell": 1}}, "r²SCAN against r²SCAN+rVV10": {"on_each_member's_sign": {"agree": 3, "disagree": 0}, "on_each_pair's_order": {"agree": 3, "disagree": 0}, "mean_difference": 1.53, "mean_absolute_difference_as_percent_of_the_mean_size": 2.3, "mean_absolute_difference_in_changes_between_members_as_percent_of_their_mean_size": 9.1}, "PBEsol against r²SCAN+rVV10": {"on_each_member's_sign": {"agree": 3, "disagree": 0}, "on_each_pair's_order": {"agree": 3, "disagree": 0}, "mean_difference": 0.3, "mean_absolute_difference_as_percent_of_the_mean_size": 0.5, "mean_absolute_difference_in_changes_between_members_as_percent_of_their_mean_size": 18.2}, "LDA against r²SCAN+rVV10": {"on_each_member's_sign": {"agree": 3, "disagree": 0}, "on_each_pair's_order": {"agree": 2, "disagree": 0, "too_close_to_tell": 1}, "mean_difference": 0.1, "mean_absolute_difference_as_percent_of_the_mean_size": 0.3, "mean_absolute_difference_in_changes_between_members_as_percent_of_their_mean_size": 36.4}}}]}